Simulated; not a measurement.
{"formula": "Y2ScAs2", "space_group": "P4/mbm", "property": "magnetic ordering temperature, exchange couplings and magnons", "method": {"name": "r²SCAN linear response, with a classical Monte Carlo", "program": "The DFT code and UppASD 6.0.2"}, "notes": ["The spins are turned slightly, with all the electrons free to relax, and the energy is mapped on E = −Σ J e·e over pairs of unit vectors, so a positive J favours parallel spins.", "The Curie–Weiss temperature is much rougher than an ordering temperature, and can have the wrong sign where couplings compete.", "A coupling's neighbours are the number of such pairs that an atom of its first site has, on average."], "caution": "Some of these results are doubtful; see the notes after them.", "structure": {"cell": {"a": 7.55, "c": 3.993}, "sites": [["Y", "4g", 0.1557, 0.6557, 0], ["Sc", "2b", 0, 0, 0.5], ["As", "4h", 0.3463, 0.8463, 0.5]], "relaxed_in": "r²SCAN", "starting_structure": "a calculated one from the Alexandria database"}, "values": {"curie_temperature_K": 75, "mean_field_temperature_K": 98, "curie_weiss_temperature_K": 98, "model_keeps_the_order": true, "magnon_bandwidth_meV": 111, "mean_spins_with_what_they_induce_μB": {"Sc": 0.76}, "chief_couplings": [{"pair": "Sc–Sc", "distance_Å": 3.99, "neighbours": 2, "J_meV": 4.49}, {"pair": "Sc–Sc", "distance_Å": 5.34, "neighbours": 4, "J_meV": 2.34}, {"pair": "Sc–Sc", "distance_Å": 6.67, "neighbours": 8, "J_meV": 0.22}, {"pair": "Sc–Sc", "distance_Å": 7.55, "neighbours": 4, "J_meV": 1.08}, {"pair": "Sc–Sc", "distance_Å": 7.99, "neighbours": 2, "J_meV": -0.37}, {"pair": "Sc–Sc", "distance_Å": 8.54, "neighbours": 8, "J_meV": 0.61}, {"pair": "Sc–Sc", "distance_Å": 11.4, "neighbours": 8, "J_meV": -0.2}]}, "ground_state": {"method": "r²SCAN", "program": "dft", "energy_above_hull_meV_per_atom": 82, "magnetic_order": "ferromagnetic"}, "notes_on_the_results": {"notes": ["No d or f shell in it has a moment of over 0.25 μB, so the model takes the atoms with the largest moments for its spins. Such moments needn't act as rigid spins, so its temperatures may be far off.", "In this calculation it is a metal. The moment on Y (0.20 μB) counts as induced, and not as a spin. Induced moments are by Hirshfeld's partitioning.", "All of one atom's couplings add up to: Sc +25.3 meV. The model fades them out between 12 and 24 Å, and each sum is of the faded ones, though the chief couplings are given whole.", "In the model this order is stable against every small turn, so no spiral, canting or other order lies lower.", "Moments this small change their size as they turn, which the model leaves out, so the temperatures may be wrong by a factor of two or more.", "The magnons are from linear spin-wave theory without anisotropy, and the stiffness D of ħω = Dq² is 317 meV Å², the geometric mean of three principal values that run from 230 to 370. That is an exchange stiffness A of 0.85 pJ/m. But the long waves depend too much on distant couplings for that to be given as a value. The higher magnons would be broadened by the electrons' spin flips. The model holds these small moments at a fixed size, so its magnons may be far off.", "The response is on a k-mesh of 500 points, with a smearing of 0.1 eV.", "A metal's distant couplings converge slowly. In our test on 142 metals of up to 16 atoms, by the force theorem, a k-mesh 1.5 times as fine, with the couplings faded out by 36 Å, changed the mean-field temperature by a median 1%. It changed those stiffnesses and magnon speeds that we would give as values by a median 3%, and one in ten by over 14%, and it reversed the order's stability against small turns in 9 of the metals.", "The remaining notes are on the crystal's structure and ground state.", "DFT often gives a metal weak moments that the real one lacks, so this one's may not be real."]}, "run_times": {"this_property": ["r²SCAN single point (10 atoms, 72 k-points, spin-polarised, light settings): 14 s on 4 vCPUs (AMD EPYC).", "r²SCAN single point with exchange couplings (10 atoms, 500 k-points, spin-polarised): 6.5 min on 16 vCPUs (Intel Xeon).", "UppASD, classical Heisenberg Monte Carlo temperature scan with the model's ground state and spin waves (2 spins and 512 couplings per cell, supercells of some thousands of spins): 4.2 min on 2 vCPUs (AMD EPYC).", "Together these used 1.9 vCPU-hours."]}}